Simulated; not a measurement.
{"formula": "Li2HfO3", "space_group": "C2/c", "property": "lattice thermal conductivity", "of": {"temperature_K": 300}, "method": {"name": "harmonic phonons by finite displacements in r²SCAN", "program": "Our DFT code for the forces and phonopy 4.13 for the interpolation, with our own scripts for the force constants and sums", "known_error": "In our tests of r²SCAN, 11 of 136 crystals with a measured structure had an imaginary mode, and in 7 crystals whose lowest mode was at 20i to 73i cm⁻¹, VASP's lay within 9 cm⁻¹ of it."}, "notes": ["Wavevectors q are in the reciprocal axes of the conventional cell.", "The values leave out spin–orbit coupling.", "The remaining notes are on the crystal's structure and ground state.", "The gap in r²SCAN is typically 20 to 30% too narrow, by our tests."], "caution": "Some of these results are doubtful; see the notes after them.", "structure": {"cell": {"a": 5.363, "b": 8.967, "c": 5.359, "beta": 112.29}, "sites": [["Li", "4e", 0, 0.2407, 0.25], ["Li", "4e", 0, 0.9249, 0.25], ["Hf", "4e", 0, 0.5913, 0.25], ["O", "4c", 0.25, 0.25, 0], ["O", "8f", 0.2298, 0.4243, 0.5135]], "relaxed_in": "r²SCAN", "starting_structure": "a calculated one from the Materials Cloud three-dimensional crystals database, as copied in the data set Massive Atomic Diversity"}, "values": {"conductivity_W_per_m_K": null}, "ground_state": {"method": "r²SCAN", "program": "our DFT code", "energy_above_hull_meV_per_atom": 0, "magnetic_order": "none"}, "notes_on_the_results": {"notes": ["No conductivity was calculated, since the Boltzmann equation needs every phonon to be real.", "There are imaginary modes at 1 of the 6 wavevectors that were calculated. The lowest calculated mode is 39i cm⁻¹ at q = (1/2, 1/2, 1/2). It has 46% of its kinetic energy on Hf, 35% on Li and 19% on O. Li moves furthest. So the crystal would distort at 0 K, unless zero-point motion prevents it. Heat can make such a structure stable, which harmonic phonons can't show."]}, "run_times": {"this_property": ["Our DFT code, r²SCAN single point, 25 runs (12 atoms, 128 k-points): 17 to 23 s each on 4 vCPUs (AMD EPYC), summing to 8.2 min.", "Our DFT code, r²SCAN single point, 69 runs (24 atoms, 64 k-points): 10 to 17 s each on 16 vCPUs (AMD EPYC), summing to 15 min.", "Our DFT code, r²SCAN DFPT permittivity and Born charges with their ground state (12 atoms, 84 k-points, further k-points of its own for the field's response): 10 s on 16 vCPUs (AMD EPYC).", "phonopy, phonon spectrum and thermal properties from given force constants (12 atoms): 13 s on 4 vCPUs (Intel Xeon).", "phonopy, phonon density of states from given force constants (12 atoms): 6 s on 4 vCPUs (Intel Xeon).", "Together these used 4.7 vCPU-hours."]}}